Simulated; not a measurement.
{"material": "amorphous C₅₉H₄₁ at 1.718 g/cm³", "nominal_atomic_percent": {"C": 59.0, "H": 41.0}, "how_its_cells_were_made": "Learned potentials (NEPs) cooled 6 melts of about 141 atoms (starting temperature 4000 K) at 8.8 to 35 K/ps, at the stated density. Of several coolings of each, the amorphous one of lowest energy was annealed by the learned potential PET-MAD. The amorphous ones were 5 from NEP89. VASP, in r²SCAN+rVV10 without spin, then relaxed each glass's atoms at 0 K. Springs hindered gas molecules from forming while it was hot. The density is an input. So fast a quench leaves far more dangling bonds than a real film has, and the composition may really crystallise or unmix.", "remarks": ["Some of these results are doubtful; see the notes after them."], "cell": "Number 3 of 5. One cell's values scatter about the glass's.", "atoms_in_the_cell": {"C": 84, "H": 58}, "structure": {"method": "A learned potential's quench, last relaxed in r²SCAN+rVV10 by our DFT code.", "cubic_cell_side_angstrom": 10.105, "positions_angstrom": {"C": [[0.22, 9.46, 9.62], [7.35, 1.88, 3.06], [9.73, 7.99, 4.08], [4.88, 7.09, 0.63], [1.02, 0.5, 9.13], [6.19, 9.77, 0.38], [7.48, 5.07, 4.75], [0.77, 2.22, 2.03], [3.37, 5.25, 5.46], [8.99, 9.6, 9.9], [9.6, 7.2, 8.04], [8.97, 4.14, 8.52], [4.14, 3.52, 3.85], [6.9, 0.82, 0.02], [0.66, 2.01, 3.57], [9.61, 0.18, 4.82], [4.09, 5.0, 4.19], [0.3, 1.8, 9.11], [4.84, 2.08, 0.48], [4.12, 5.84, 0.74], [7.68, 5.93, 1.78], [7.09, 0.48, 3.05], [9.02, 1.87, 9.38], [5.87, 8.48, 3.41], [8.3, 3.04, 9.1], [4.19, 0.87, 0.95], [4.75, 4.61, 0.51], [5.13, 1.49, 6.76], [2.13, 4.48, 5.68], [7.28, 4.69, 2.28], [6.92, 4.27, 5.83], [8.26, 8.52, 5.94], [8.03, 7.03, 6.14], [4.69, 7.18, 6.02], [7.35, 6.33, 0.42], [6.47, 1.7, 6.09], [9.3, 8.9, 5.04], [2.1, 4.6, 1.2], [4.15, 3.35, 0.69], [6.86, 3.04, 9.18], [0.31, 7.06, 9.17], [0.85, 8.2, 9.73], [0.69, 4.6, 1.43], [1.16, 9.75, 3.09], [3.8, 9.43, 6.14], [0.26, 4.09, 8.41], [8.9, 1.12, 5.74], [6.05, 9.93, 3.59], [6.17, 2.04, 9.99], [3.65, 6.3, 6.32], [3.94, 0.79, 6.11], [6.19, 6.84, 10.1], [0.38, 0.58, 3.83], [6.74, 2.95, 5.36], [8.29, 0.71, 9.81], [8.77, 6.37, 7.3], [8.11, 6.29, 4.84], [5.91, 7.14, 8.72], [2.79, 6.57, 7.51], [2.75, 5.8, 1.06], [7.28, 9.46, 6.3], [8.88, 6.89, 3.78], [4.3, 8.34, 0.79], [6.13, 8.86, 6.95], [7.45, 0.74, 6.01], [2.9, 0.99, 1.66], [6.28, 3.81, 8.17], [2.18, 2.18, 1.55], [7.04, 4.55, 7.24], [4.81, 8.57, 6.38], [7.11, 2.9, 3.96], [2.8, 3.36, 1.11], [4.86, 9.69, 0.71], [0.98, 2.94, 8.68], [0.76, 8.31, 3.18], [2.43, 8.99, 5.82], [2.43, 2.87, 8.34], [2.32, 9.98, 2.36], [6.51, 8.19, 8.12], [7.39, 4.25, 3.57], [8.57, 6.76, 2.42], [8.27, 5.11, 7.71], [0.05, 3.47, 1.72], [0.95, 5.09, 4.94]], "H": [[0.8, 6.12, 5.27], [8.13, 6.22, 9.78], [6.35, 7.95, 4.24], [8.49, 8.71, 0.16], [9.09, 3.48, 1.86], [6.89, 3.97, 1.56], [3.25, 8.28, 0.99], [1.74, 6.66, 7.24], [0.7, 6.1, 9.47], [7.41, 8.57, 8.57], [5.49, 6.8, 5.4], [2.38, 8.02, 5.32], [7.89, 2.19, 2.18], [5.08, 6.62, 8.28], [9.39, 1.05, 6.73], [8.99, 2.16, 5.44], [3.56, 5.53, 3.38], [0.23, 1.37, 1.59], [1.31, 0.27, 8.09], [5.21, 3.75, 8.01], [7.77, 10.01, 2.42], [1.85, 8.89, 6.75], [1.93, 9.74, 5.22], [2.18, 6.7, 1.21], [9.59, 8.22, 7.67], [0.16, 5.53, 1.32], [2.93, 3.81, 8.55], [5.32, 0.38, 4.16], [2.88, 5.78, 8.25], [0.55, 7.97, 2.16], [6.74, 8.85, 0.42], [9.0, 7.52, 1.78], [10.0, 2.66, 3.97], [1.63, 7.69, 3.47], [3.17, 3.15, 3.56], [5.09, 5.43, 4.19], [4.75, 2.49, 6.95], [6.35, 8.13, 2.5], [1.88, 4.47, 6.72], [1.87, 8.19, 10.08], [1.97, 0.55, 9.66], [2.25, 3.44, 5.38], [6.99, 6.9, 6.43], [5.3, 1.02, 7.74], [3.09, 7.5, 8.0], [3.79, 1.11, 5.07], [1.1, 5.1, 3.85], [2.96, 2.09, 8.88], [2.89, 9.07, 2.29], [4.82, 3.32, 3.03], [0.03, 4.54, 5.15], [2.55, 2.67, 7.28], [1.61, 2.3, 4.03], [5.77, 4.65, 0.18], [4.48, 2.96, 4.72], [4.82, 8.18, 3.4], [0.75, 4.93, 7.96], [3.04, 1.17, 6.61]]}}, "density": {"method": "It's an input.", "g_per_cm3": 1.72}, "pressure": {"method": "The static pressure at that density, in r²SCAN+rVV10 by our DFT code.", "known_error": "It was within 1.5 GPa of VASP's in 19 films. It depends on the quench, and isn't a prediction of a deposited film's stress.", "gpa": 4.3}, "thermal_conductivity": {"method": "Calculated by the harmonic theory of Allen and Feldman, in r²SCAN+rVV10 without spin, by our plane-wave PAW DFT code. That relaxed the cell's atoms again at its volume, to 0.003 eV/Å, and found its force constants by perturbation theory, at 500 eV and the k-point (¼, ¼, ¼). They were interpolated to 4×4×4 wavevectors. The long-ranged forces of the Born charges are left out in this cell, where the filled and empty levels at that k-point, which may be a defect's, lie within 0.5 eV, and the levels there are smeared by 0.05 eV. A mode's diffusivity sums its couplings to the others by the heat flux, and we gave that sum's delta function a Gaussian's standard deviation of 2.4 meV, which is four spacings of the lower half of the modes. The modes have Bose–Einstein statistics, and the structure is frozen at every temperature. Anharmonicity, the long free paths of sound waves, any electrons' heat and a film's interfaces are left out.", "known_error": "It failed its check, and can read far too low. For 17 films of silicon nitride, silicon and carbon at room temperature, it gave a median 0.7 of the measured value, and 0.4 to 1.0 for eight in ten. It told them apart no better than one constant does. Hydrogenated silicon came out at a third of the measured value, and a bulk diamond-like carbon at under a tenth. Three carbon films read 0.8 to 1.5 at room temperature, and 0.4 to 0.9 at 100 K.", "at_300_k_w_per_m_k": 0.953, "along_x_y_and_z_at_300_k_w_per_m_k": [0.791, 1.36, 0.711], "by_temperature_w_per_m_k": {"100 K": 0.369, "150 K": 0.557, "200 K": 0.715, "250 K": 0.846, "300 K": 0.953, "400 K": 1.12, "500 K": 1.23, "600 K": 1.31}}, "notes_on_the_results": {"remarks": ["1 of the 6 melts ended with crystallites or stacked layers, and is left out."]}, "run_times": ["r²SCAN+rVV10 relaxation, perturbation theory and Allen–Feldman sums in our DFT code (142 atoms): 599 s on 16 vCPUs (AMD EPYC)."]}